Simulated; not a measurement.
{"formula": "C17H14O6", "space_group": "P-1", "property": "Bader charges", "method": {"name": "r²SCAN+rVV10, with Bader's analysis of the density", "program": "our DFT code", "known_error": "In our tests on over 100 crystals, our DFT code's and VASP's mean charges of an element differed by 0.01 e in the median, and by about 0.3 e at most, in perchlorates, where our DFT code's match a calculation with all the electrons."}, "notes": ["Sites are numbered by element in the order of the structure's list, and are given only where an element's atoms differ by 0.05 e or more.", "A Bader charge is not an oxidation state: in a salt it's usually smaller, and in an alloy it also counts how the atoms share the space.", "Our own script averages the atoms' charges, and gives any maximum of the density on a bond between two like atoms of a non-metal or metalloid to those atoms.", "The remaining notes are on the crystal's structure and ground state.", "In a crystal of molecules, the gap in r²SCAN+rVV10 was typically 35 to 45% narrower than by G₀W₀ in our tests."], "values": {"mean_charges_e": {"C": 0.29, "H": 0.15, "O": -1.19}, "charges_of_unlike_sites_e": {"C1": 0.48, "C2": -0.02, "C3": 0.47, "C4": 0.01, "C5": -0.02, "C6": 0.56, "C7": 0.52, "C8": 0.04, "C9": 0.0, "C10": 0.01, "C11": 0.64, "C12": 0.4, "C13": 0.53, "C14": -0.02, "C15": 0.46, "C16": 0.9, "C17": 0.0, "H1": 0.06, "H2": 0.63, "H3": 0.08, "H4": 0.02, "H5": 0.04, "H6": 0.04, "H7": 0.13, "H8": 0.09, "H9": 0.12, "H10": 0.09, "H11": 0.07, "H12": 0.06, "H13": 0.07, "H14": 0.64, "O1": -1.18, "O2": -1.16, "O3": -1.19, "O4": -1.16, "O5": -1.21, "O6": -1.22}, "mean_basin_volumes_Å3": {"C": 9.3, "H": 5.6, "O": 15.0}}, "structure": {"cell": {"a": 6.746, "b": 6.998, "c": 14.567, "alpha": 82.31, "beta": 88.89, "gamma": 77.04}, "sites": [["C", "2i", 0.0198, 0.2871, 0.2001], ["C", "2i", 0.0382, 0.7783, 0.1236], ["C", "2i", 0.0363, 0.7289, 0.9579], ["C", "2i", 0.0697, 0.2215, 0.9575], ["C", "2i", 0.0614, 0.1703, 0.7962], ["C", "2i", 0.0904, 0.3048, 0.3575], ["C", "2i", 0.1168, 0.6167, 0.6276], ["C", "2i", 0.1608, 0.2553, 0.2714], ["C", "2i", 0.1879, 0.6384, 0.7878], ["C", "2i", 0.2408, 0.6606, 0.95], ["C", "2i", 0.2566, 0.5875, 0.7], ["C", "2i", 0.2833, 0.7035, 0.4885], ["C", "2i", 0.2739, 0.1165, 0.7964], ["C", "2i", 0.2831, 0.1725, 0.9555], ["C", "2i", 0.2848, 0.0785, 0.637], ["C", "2i", 0.3283, 0.6128, 0.864], ["C", "2i", 0.3836, 0.1202, 0.8762], ["H", "2i", -0.0269, 0.1709, 0.7349], ["H", "2i", 0.1687, 0.3552, 0.4757], ["H", "2i", 0.2027, 0.7359, 0.125], ["H", "2i", 0.1826, 0.8505, 0.4738], ["H", "2i", 0.1777, -0.0186, 0.6401], ["H", "2i", 0.2045, 0.2319, 0.6172], ["H", "2i", 0.3206, 0.1966, 0.2606], ["H", "2i", 0.3305, 0.643, 0.4245], ["H", "2i", 0.3383, 0.6325, 0.0107], ["H", "2i", 0.3695, 0.18, 0.0162], ["H", "2i", 0.4169, 0.7115, 0.5276], ["H", "2i", 0.4028, 0.0351, 0.5871], ["H", "2i", 0.4517, 0.9173, 0.1263], ["H", "2i", 0.4801, 0.4866, 0.2505], ["O", "2i", 0.0919, 0.2429, 0.1157], ["O", "2i", 0.1754, 0.5689, 0.5407], ["O", "2i", 0.2254, 0.2736, 0.428], ["O", "2i", 0.3868, 0.0591, 0.7233], ["O", "2i", 0.454, 0.5147, 0.6871], ["O", "2i", 0.4828, 0.4509, 0.1463]], "relaxed_in": "r²SCAN+rVV10", "starting_structure": "a measured one from the Crystallography Open Database"}, "ground_state": {"method": "r²SCAN+rVV10", "program": "our DFT code", "energy_above_hull_meV_per_atom": 246, "magnetic_order": "none"}, "notes_on_the_results": {"notes": ["The remaining notes are on the crystal's structure and ground state.", "Its volume ends 6% smaller than in the measured structure from which it began. The calculation leaves out thermal and zero-point expansion."]}, "run_times": {"this_property": ["Our DFT code, r²SCAN+rVV10 single point with Bader charges (74 atoms, 72 k-points): 83 s on 16 vCPUs (Intel Xeon)."]}}